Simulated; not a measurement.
{"series": "Core levels of the products of the adsorption of the compounds MCl4 on bare Mo(110)", "what_changes": "the central atom M", "about": "These values are gathered from the members' own records, and the series may have further members that aren't given here. A pair of members is compared in the methods that have both. The methods disagree on it if two put it in opposite orders, each by more than any stated margin, and it's otherwise too close to tell if one is within that margin. Signs are counted likewise. A percentage is null where the mean size is within the margin. Agreement between methods doesn't show that they're right.", "quantities": [{"quantity": "shift of the named atom's line from the free molecule's, in eV", "methods_and_checks": ["Plane-wave PAW DFT in VASP 6.6.1, as the difference of total energies with and without a core hole, corrected on a surface for the hole's periodic images. Each functional takes the same structure, which r²SCAN+rVV10 in our DFT code relaxed, mostly from a learned potential's proposal. Each element's binding energies are tied to one measured line, so the functionals' agreement on their size shows little, and it's their changes between members that test them. The runs have a frozen core, and on our test molecules r²SCAN's 2p shifts of Al, Si, P and S were on average 6 to 7% larger than all-electron PySCF's, by up to 0.6 eV, and some metals' were off by as large a share or more. A small shift whose initial- and final-state parts nearly cancel can be off by a larger one. A member with unlike atoms of an element gives the sort that its note names. Unless the quantity names an element, that atom can be of another element from one member to the next, as the one that binds comes first. Outside metals each face has its own zero, its vacuum level, so a change of binding energy between faces includes that of their potentials, and spectra wouldn't show it as it stands. Members can differ in their site and coverage, and their own records have the known errors."], "members": [{"member": "SiCl4", "note": "2p3/2 of Si in ClSi, bonded to Cl, and to 4 Mo of the surface; counted from free SiCl4's Si bonded to 4 Cl; its sort is unchecked against measurements", "r²SCAN": -6.46, "RPBE": -6.28, "PBEsol": -5.92}, {"member": "TiCl4", "note": "2p3/2 of Ti in Cl2Ti, bonded to 2 Cl, and to 4 Mo of the surface; counted from free TiCl4's Ti bonded to 4 Cl; its own record has a doubt; its sort is unchecked against measurements. The runs have no spin, and for such a Ti cases with and without spin compare poorly.", "RPBE": -6.0, "PBEsol": -5.66}, {"member": "GeCl4", "note": "3d5/2 of Ge, bonded to 4 Mo of the surface; counted from free GeCl4's Ge bonded to 4 Cl; its sort is unchecked against measurements", "r²SCAN": -6.98, "RPBE": -6.75, "PBEsol": -6.44}, {"member": "SnCl4", "note": "3d5/2 of Sn, bonded to 4 Mo of the surface; counted from free SnCl4's Sn bonded to 4 Cl; its sort is unchecked against measurements", "r²SCAN": -6.26, "RPBE": -6.06, "PBEsol": -5.79}]}, {"quantity": "Cl 2p3/2 binding energy from the Fermi level, in eV", "methods_and_checks": ["Plane-wave PAW DFT in VASP 6.6.1, as the difference of total energies with and without a core hole, corrected on a surface for the hole's periodic images. Each functional takes the same structure, which r²SCAN+rVV10 in our DFT code relaxed, mostly from a learned potential's proposal. Each element's binding energies are tied to one measured line, so the functionals' agreement on their size shows little, and it's their changes between members that test them. The runs have a frozen core, and on our test molecules r²SCAN's 2p shifts of Al, Si, P and S were on average 6 to 7% larger than all-electron PySCF's, by up to 0.6 eV, and some metals' were off by as large a share or more. A small shift whose initial- and final-state parts nearly cancel can be off by a larger one. A member with unlike atoms of an element gives the sort that its note names. Unless the quantity names an element, that atom can be of another element from one member to the next, as the one that binds comes first. Outside metals each face has its own zero, its vacuum level, so a change of binding energy between faces includes that of their potentials, and spectra wouldn't show it as it stands. Members can differ in their site and coverage, and their own records have the known errors."], "members": [{"member": "SiCl4", "note": "2p3/2 of Cl, bonded to 3 Mo of the surface; its sort is unchecked against measurements", "r²SCAN": 199.27, "RPBE": 199.32, "PBEsol": 199.37}, {"member": "TiCl4", "note": "2p3/2 of Cl, bonded to 3 Mo of the surface; its sort is unchecked against measurements", "r²SCAN": 199.48, "RPBE": 199.49, "PBEsol": 199.52}, {"member": "GeCl4", "note": "2p3/2 of Cl, bonded to 3 Mo of the surface; its sort is unchecked against measurements", "r²SCAN": 199.29, "RPBE": 199.33, "PBEsol": 199.37}, {"member": "SnCl4", "note": "2p3/2 of Cl, bonded to 3 Mo of the surface; its sort is unchecked against measurements", "r²SCAN": 199.33, "RPBE": 199.39, "PBEsol": 199.43}], "agreement": {"margin": 0.1, "all methods": {"on_each_member's_sign": {"agree": 4, "disagree": 0}, "on_each_pair's_order": {"agree": 2, "disagree": 0, "too_close_to_tell": 4}}, "RPBE against r²SCAN": {"on_each_member's_sign": {"agree": 4, "disagree": 0}, "on_each_pair's_order": {"agree": 2, "disagree": 0, "too_close_to_tell": 4}, "mean_difference": 0.04, "mean_absolute_difference_as_percent_of_the_mean_size": 0.0, "mean_absolute_difference_in_changes_between_members_as_percent_of_their_mean_size": 23.9}, "PBEsol against r²SCAN": {"on_each_member's_sign": {"agree": 4, "disagree": 0}, "on_each_pair's_order": {"agree": 2, "disagree": 0, "too_close_to_tell": 4}, "mean_difference": 0.08, "mean_absolute_difference_as_percent_of_the_mean_size": 0.0, "mean_absolute_difference_in_changes_between_members_as_percent_of_their_mean_size": 29.9}}}, {"quantity": "shift from the substrate's own line, of a surface atom that the species has changed, in eV", "methods_and_checks": ["Plane-wave PAW DFT in VASP 6.6.1, as the difference of total energies with and without a core hole, corrected on a surface for the hole's periodic images. Each functional takes the same structure, which r²SCAN+rVV10 in our DFT code relaxed, mostly from a learned potential's proposal. Each element's binding energies are tied to one measured line, so the functionals' agreement on their size shows little, and it's their changes between members that test them. The runs have a frozen core, and on our test molecules r²SCAN's 2p shifts of Al, Si, P and S were on average 6 to 7% larger than all-electron PySCF's, by up to 0.6 eV, and some metals' were off by as large a share or more. A small shift whose initial- and final-state parts nearly cancel can be off by a larger one. A member with unlike atoms of an element gives the sort that its note names. Unless the quantity names an element, that atom can be of another element from one member to the next, as the one that binds comes first. Outside metals each face has its own zero, its vacuum level, so a change of binding energy between faces includes that of their potentials, and spectra wouldn't show it as it stands. Members can differ in their site and coverage, and their own records have the known errors."], "members": [{"member": "SiCl4", "note": "3d5/2 of surface Mo bonded to 10 Mo, and to Si of the species; its sort is unchecked against measurements", "r²SCAN": -0.36, "RPBE": -0.36, "PBEsol": -0.36}, {"member": "TiCl4", "note": "3d5/2 of surface Mo bonded to 10 Mo, and to Cl of the species; its sort is unchecked against measurements", "r²SCAN": -0.17, "RPBE": -0.18, "PBEsol": -0.17}, {"member": "GeCl4", "note": "3d5/2 of surface Mo bonded to 10 Mo, and to Cl of the species; its sort is unchecked against measurements", "r²SCAN": -0.2, "RPBE": -0.21, "PBEsol": -0.2}, {"member": "SnCl4", "note": "3d5/2 of surface Mo bonded to 10 Mo, and to Cl of the species; its sort is unchecked against measurements", "r²SCAN": -0.17, "RPBE": -0.18, "PBEsol": -0.17}], "agreement": {"margin": 0.1, "all methods": {"on_each_member's_sign": {"agree": 4, "disagree": 0}, "on_each_pair's_order": {"agree": 3, "disagree": 0, "too_close_to_tell": 3}}, "RPBE against r²SCAN": {"on_each_member's_sign": {"agree": 4, "disagree": 0}, "on_each_pair's_order": {"agree": 3, "disagree": 0, "too_close_to_tell": 3}, "mean_difference": -0.0075, "mean_absolute_difference_as_percent_of_the_mean_size": 3.3, "mean_absolute_difference_in_changes_between_members_as_percent_of_their_mean_size": null}, "PBEsol against r²SCAN": {"on_each_member's_sign": {"agree": 4, "disagree": 0}, "on_each_pair's_order": {"agree": 3, "disagree": 0, "too_close_to_tell": 3}, "mean_difference": 0.0, "mean_absolute_difference_as_percent_of_the_mean_size": 0.0, "mean_absolute_difference_in_changes_between_members_as_percent_of_their_mean_size": null}}}]}